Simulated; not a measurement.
{"formula": "CoPd2Ag", "space_group": "R-3m", "property": "relaxed structure and formation energy", "method": {"name": "r²SCAN", "program": "dft", "known_error": "On magnetic metals in our tests, it missed measured formation enthalpies by 0.08 eV per atom and volumes by 2% on average. Its competing phases and elements may have used any of our builds. Put on one zero, their energies agreed within 0.13 meV per atom in nine of ten, but about one magnetic run in fifty ended in another state."}, "notes": ["A learned potential took the relaxation's first steps, and DFT finished it. No distortion of lower symmetry was looked for, except any that an order of spins or orbitals brings, so the crystal may be unstable against one.", "The hull is built from a list of measured and predicted phases of these elements, in the same method. Most of those were relaxed by a learned potential and then loosely by DFT, which in a few left the potential's cell as it was.", "In our tests the cohesive energies of 22 transition metals missed by 0.4 eV per atom on average, and a compound carries its elements' errors in proportion.", "The states at the Fermi level are averaged over about 0.1 eV.", "The formation energy is relative to ferromagnetic fcc Co (lower in r²SCAN than its usual form), fcc Pd (ferromagnetic in r²SCAN, unlike the real metal; the moments lower that metal by about 10 meV per Pd atom) and fcc Ag.", "Our list of phases has no other structure of this formula, so none was compared.", "r²SCAN puts the magnetic metals Cr, Fe and Co too low in energy beside many of their compounds, so one that has been made can seem unstable, most of all where that element is among its competing phases. In our tests, the formation energies of CoSb, Co₂P, Zr₂Co, HfCo₂, FeGe, FeSi and Cr₃Si lay about 0.1 to 0.2 eV per atom above measured ones, but those of Pt's alloys with Cr or Fe (CrPt₃, FePt, FePt₃ and Fe₃Pt) lay about as far below.", "r²SCAN can give a metal moments that are too large, or that the real one lacks, and can choose the wrong order."], "structure": {"cell": {"a": 2.756, "c": 26.736}, "sites": [["Co", "3a", 0, 0, 0], ["Pd", "6c", 0, 0, 0.2562], ["Ag", "3b", 0, 0, 0.5]], "relaxed_in": "r²SCAN", "before_relaxation": {"source": "a calculated one from the Alexandria database", "space_group": "R-3m", "cell": {"a": 2.789, "c": 26.74}, "sites": [["Co", "3a", 0, 0, 0], ["Pd", "6c", 0, 0, 0.2566], ["Ag", "3b", 0, 0, 0.5]]}}, "values": {"formation_energy_eV_per_atom": 0.03, "energy_above_hull_meV_per_atom": 78, "cohesive_energy_eV_per_atom": 3.92, "band_gap_eV": 0.0, "states_at_fermi_level_per_eV_per_atom": 0.79, "unenhanced_sommerfeld_coefficient_mJ_per_K2_per_mol_of_atoms": 1.85, "density_g_per_cm3": 10.75, "volume_Å3_per_atom": 14.65, "magnetic_order": "ferromagnetic", "kind_of_order_is_decided_in_this_method": true, "net_moment_μB_per_formula_unit": 2.5, "dimensions_of_bonding": 3, "is_polar": false, "nearest_neighbours_Å": {"Co–Pd": 2.6, "Ag–Ag": 2.76}, "neighbours": {"Co": "6 Pd at 2.60 Å and 6 Co at 2.76 Å [cuboctahedron]", "Pd": "3 Co at 2.60 Å, 6 Pd at 2.76 Å and 3 Ag at 2.87 Å [cuboctahedron]", "Ag": "6 Ag at 2.76 Å and 6 Pd at 2.87 Å [cuboctahedron]"}, "lowest_mixture_of_other_formulas": [{"formula": "PdAg", "space_group": "R-3m", "share_of_atoms": 0.5, "formation_energy_eV_per_atom": -0.076, "structure_is_from": "the Materials Project"}, {"formula": "CoPd2", "space_group": "I4/mmm", "share_of_atoms": 0.375, "formation_energy_eV_per_atom": -0.025, "structure_is_from": "Alexandria"}, {"formula": "Co", "share_of_atoms": 0.125}], "energy_above_that_mixture_meV_per_atom": 78}, "run_times": {"relaxation_and_ground_state": ["The learned potential PET-OMat, first guess at the structure, which DFT may not use (4 atoms): 8 s on 4 vCPUs (Intel Xeon).", "r²SCAN single point, 8 runs: from 10 s (4 atoms, 675 k-points, light settings) to 37 s (8 atoms, 361 k-points, spin-polarised, light settings) on 4 vCPUs (Intel Xeon), summing to 2.4 min.", "r²SCAN single point, 8 runs (spin-polarised): from 8 s (8 atoms, 392 k-points, light settings) to 2.4 min (16 atoms, 1,568 k-points) on 16 vCPUs, summing to 7.9 min.", "r²SCAN relaxation (4 atoms, 784 k-points, spin-polarised, 5 steps): 26 s on 4 vCPUs (Intel Xeon).", "r²SCAN relaxation, 6 runs (spin-polarised): from 25 s (4 atoms, 3,456 k-points, 6 steps) to 6.5 min (16 atoms, 1,568 k-points, 4 steps) on 16 vCPUs, summing to 11 min.", "r²SCAN single point with band energies (4 atoms, 6,272 k-points, bands at 338 k-points, spin-polarised): 42 s on 16 vCPUs (Intel Xeon).", "Together these used 5.3 vCPU-hours."]}}